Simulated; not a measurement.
{"formula": "CaNiH3BP2O10", "space_group": "C2/c", "property": "surface energy and band edges", "of": {"face": "(1 1 -2)", "terminations": ["HO, with Ni (out of NiH) at 0.12 Å and CaO at 0.66 Å beneath it as cut", "HO, with H (out of NiH) at 0.12 Å and CaO at 0.66 Å beneath it as cut"]}, "method": {"name": "r²SCAN+U (U = 2.4 eV on Ni) on a slab, with HSE06 for the band edges that are marked so", "program": "dft"}, "notes": ["The cut isn't flat, but goes round some atoms.", "The slab's two sides differ, so its energy and stress are their means, and any pair of numbers is in the order of the terminations.", "With a U, the d or f electrons at a face may have several states, and no other was sought.", "The slab is bare and stoichiometric. A learned potential (PET-OMat) chose its cut and starting positions, from which r²SCAN+U relaxed it, with its middle held.", "The remaining notes are on the crystal's structure and ground state.", "In our tests on oxides of divalent Mn or Ni, the gap in r²SCAN with a U was mostly too narrow, by up to 1.8 eV.", "r²SCAN+U can choose the wrong magnetic order, or give one to a crystal that really has none."], "caution": "Some of these results are doubtful; see the notes after them.", "structure": {"cell": {"a": 10.275, "b": 8.308, "c": 9.156, "beta": 116.02}, "sites": [["Ca", "4e", 0, 0.1262, 0.25], ["Ni", "4c", 0.25, 0.25, 0], ["H", "4d", 0.25, 0.25, 0.5], ["H", "8f", 0.0149, 0.3253, 0.5828], ["B", "4e", 0, 0.5254, 0.25], ["P", "8f", 0.2168, 0.0664, 0.673], ["O", "8f", 0.0589, 0.3831, 0.8998], ["O", "8f", 0.1153, 0.4124, 0.2558], ["O", "8f", 0.1573, 0.1902, 0.5291], ["O", "8f", 0.1625, 0.1039, 0.7985], ["O", "8f", 0.1645, 0.1032, 0.1134]], "relaxed_in": "r²SCAN+U (U = 2.4 eV on Ni)", "starting_structure": "a measured one from the Crystallography Open Database", "slab": {"atoms": 180, "thickness_A": 20.0, "surface_cell": {"a": 6.61, "b": 13.26, "gamma": 88.5}}}, "values": {"mean_surface_energy_J_per_m2": null, "ionisation_energy_eV": null, "electron_affinity_eV": null}, "ground_state": {"method": "r²SCAN+U", "program": "dft", "energy_above_hull_meV_per_atom": 0, "magnetic_order": "antiferromagnetic"}, "notes_on_the_results": {"notes": ["The slab, or the cell that it's set against, may not have kept the crystal's state of spins and orbitals, since the slab has under a quarter of that cell's gap. So its figures are unreliable, and none is given as a value.", "The cut breaks 6.8 Ca–O (2.41 to 2.51 Å), 5.7 Ni–O (2.03 to 2.08 Å) and 1.1 H–O (1.20 Å) bonds per nm², besides 2.3 H···O (2.07 Å) hydrogen bonds, for the two new faces together."], "on_the_method": {"known_error": "None applies, since it gives no value."}}, "run_times": {"this_property": ["The learned potential PET-OMat, first guess at the structure, which DFT may not use (36 atoms): 8 s on 4 vCPUs (Intel Xeon).", "The learned potential PET-OMat, screening and relaxations of candidate slabs, 8 runs: from 11 s (at most 96 atoms) to 17 min (at most 200 atoms, 10 faces) on 16 vCPUs, summing to 39 min.", "r²SCAN+U single point, 23 runs (spin-polarised): from 11 s (36 atoms, 36 k-points) to 24 min (108 atoms, 81 k-points, cell with vacuum) on 16 vCPUs (Intel Xeon), summing to 1.9 h.", "r²SCAN+U single point, 2 runs (180 atoms, 45 k-points, spin-polarised, cell with vacuum): 19 to 31 min each on 32 vCPUs (Intel Xeon).", "r²SCAN+U relaxation in a fixed cell, 7 runs (spin-polarised, cell with vacuum): from 2.2 min (108 atoms, 4 k-points, 7 steps) to 24 min (180 atoms, 18 k-points, 5 steps) on 16 vCPUs (Intel Xeon), summing to 59 min.", "r²SCAN+U single point with band energies, 4 runs (spin-polarised): from 19 s (36 atoms, 16 k-points, bands at 1 k-point) to 11 min (180 atoms, 6 k-points, bands at 17 k-points, cell with vacuum) on 16 vCPUs (Intel Xeon), summing to 16 min.", "r²SCAN+U single point with band energies (180 atoms, 45 k-points, bands at 17 k-points, spin-polarised, cell with vacuum): 27 min on 32 vCPUs (Intel Xeon).", "HSE06 single point with band energies (36 atoms, 16 k-points, bands at 3 k-points, spin-polarised): 2.4 min on 16 vCPUs (Intel Xeon).", "HSE06 single point, 3 runs (spin-polarised, cell with vacuum): from 2.7 min (72 atoms, 4 k-points) to 19 min (108 atoms, 8 k-points) on 16 vCPUs (Intel Xeon), summing to 35 min.", "Together these used 112 vCPU-hours.", "These runs were for 5 cuts of its faces together."]}}